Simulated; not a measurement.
{"formula": "RuSb2", "space_group": "Pnnm", "property": "point defect", "of": {"defect": "Sb vacancy"}, "method": {"name": "HSE06 supercell at one k-point, with the atoms held where r²SCAN left them after a search in PBEsol, and corrected for its size", "program": "VASP 6.6.1, with our DFT code for the band gap and the permittivities, and pydefect 0.10.1 for the correction", "known_error": "This sort of defect wasn't checked systematically, but donors' levels deeper than 0.1 eV were 0.3 eV from measured ones on average, and anion vacancies' 0.5 eV."}, "notes": ["Charges from +3 to −1 were calculated, in a supercell of 48 atoms whose images lie 11.1 Å apart. There, at one mean-value k-point, away from Γ, VASP relaxed eleven defect structures with PBEsol, and then, with r²SCAN, the best at each charge that the defect held. A relaxation stops, often at its first step in the second functional, once it is predicted to gain under 4 meV more in the first or 8 meV in the second, and that gain is counted. One that runs out of steps may have up to 50 meV left. The size correction (after Kumagai and Oba) uses a static permittivity of 31 to 36 by axis."], "caution": "Some of these results are doubtful; see the notes after them.", "values": {"host_band_gap_eV": 0.49, "stable_charges": null, "transition_levels": null}, "structure": {"cell": {"a": 5.979, "b": 6.714, "c": 3.214}, "sites": [["Ru", "2a", 0, 0, 0], ["Sb", "4g", 0.1825, 0.3588, 0]], "relaxed_in": "r²SCAN", "starting_structure": "a measured one from the Crystallography Open Database"}, "ground_state": {"method": "r²SCAN", "program": "our DFT code", "energy_above_hull_meV_per_atom": 0, "magnetic_order": "none"}, "notes_on_the_results": {"notes": ["VASP then ran HSE06 on three of the defect's structures and on the perfect cell, with the atoms held. Those are the states that were stable in r²SCAN or might become so, and the hybrid hasn't tested any other charge. The valence-band top is the perfect cell's highest level, moved by r²SCAN's step from its k-point to the true top, and the gap of 0.5 eV is HSE06's by our DFT code. These values leave out spin–orbit coupling, which widens the ground state's gap by 0.03 eV.", "A charge of +1 isn't counted, since its last carriers are probably the band's own, which only so small a cell holds near the defect.", "As the Fermi level rises through the gap, the defect's charge seems to go from +1 to −1. (+1/−1) isn't settled: at a charge of 0, its hole might trap itself in so polar a crystal, and no distortion that would trap it was calculated. The charge of +1 may not be stable at all, since the state at a charge of 0 may lie lower.", "Counting from the valence-band top, the study from r²SCAN's energies, in the same gap, has (0/−1) not settled.", "At a charge of +1, its 3 nearest Ru (at first 2.66 Å away) move about 0.15 Å outwards, and its 3 nearest Sb (at first 2.89 to 3.21 Å away) move by up to 0.3 Å outwards and 0.1 Å inwards. At a charge of −1, its 3 nearest Ru (at first 2.66 Å away) move about 0.1 Å outwards, and its 3 nearest Sb (at first 2.89 to 3.21 Å away) move by up to 0.3 Å outwards and 0.2 Å inwards.", "At a charge of +1 a carrier has a wide orbital, which in so small a cell gains up to 0.13 eV too much by exchange with itself, so it may be bound that much less.", "These further numbers aren't settled. By HSE06's own states, at +2, +1 and −1, (+1/−1) lies 0.17 eV above the valence-band top. The energy of so spread a hole depends on the cell. At its one k-point, the perfect crystal's highest filled level lies 0.40 eV below the valence-band top, and the hole gains up to 0.13 eV by exchange with itself.", "The remaining notes are on the crystal's structure and ground state.", "In r²SCAN, a gap as narrow as this crystal's is often half the real one, or less."]}, "run_times": {"this_property": ["Our DFT code, r²SCAN single point (6 atoms, 72 k-points): 6 s on 4 vCPUs (AMD EPYC).", "Our DFT code, HSE06 single point with band energies, 3 runs (6 atoms, 108 k-points): from 66 s (bands at 7 k-points) to 93 s (bands at 9 k-points) on 16 vCPUs (AMD EPYC), summing to 4.0 min.", "Our DFT code, r²SCAN single point with band energies (6 atoms, 225 k-points, bands at 4 k-points): 10 s on 4 vCPUs (AMD EPYC).", "Our DFT code, r²SCAN DFPT Γ-point phonons, permittivity and Born charges with their ground state (6 atoms, 300 k-points, further k-points of its own for the field's response): 67 s on 16 vCPUs (AMD EPYC).", "pydefect, finite-size charge corrections, 17 runs: 1 to 2 s each on 4 vCPUs, summing to 33 s.", "Its runs, timed or not, include those on the perfect crystal, and the semilocal search for the defect's structures."]}}